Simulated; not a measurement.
{"title": "A matched pair for the selective deposition of Co: Co(iPr-amd)₂, with no inhibitor, on TiN(100) and on Si₃N₄", "precursor": "Co(iPr-amd)₂ [bis(N,N'-diisopropylacetamidinato)cobalt]", "co-reactant": "H₂ [hydrogen]", "series": ["Selective deposition: each precursor, with no inhibitor, on two surfaces. The first is bare TiN(100), and the second is amorphous Si₃N₄ with 4.3 NH₂ and 4.3 NH per nm²"], "method": "Plane-wave PAW DFT, on periodic slabs. Learned potentials quenched any glass and proposed the poses and paths, and r²SCAN+rVV10 refined the lowest, so it gives the structures, bond lengths and charges. The other functionals' energies are single points on those structures, with hybrids only where the slab has a gap. A lower pose or path may exist, and only a few sorts of first reaction were searched.", "known_errors": "Such calculations failed our test of whether they predict a measured selectivity. A kinetic rule, which we fixed beforehand, turned their energies into a call of growth on one surface, on the other, or with no selectivity. It was right for 22 of 50 published cases (44%), where always saying “no selectivity” is right for 25. Of the 25 selective cases it got 6 and had 3 backwards, and it called 9 of the other 25 selective. Where all the functionals agreed it was right for 19 of 38. On 24 further cases it got 11, as does that same guess. This tests the slabs, the energies and that rule together, and says nothing of any one energy's accuracy. The simpler comparisons of rates that are given here weren't tested themselves, and neither they nor the methods' agreement should be read as a forecast of whether or where a film grows. Each surface is one small, ideal patch, which is taken to stay as it is. A rate is that of the most reactive site that was found, however scarce, so a face with few such sites can seem as reactive as one with many. Steps, grain boundaries, dirt, later reactions, the precursor's decomposition in the gas and the growth of nuclei are left out, so a ratio of first steps' rates isn't a film's selectivity. This method's transition states missed our check against measurements: r²SCAN+rVV10 put 18 of 19, mostly of small molecules on silicon and metals, lower against the gas than experiments do, and was off by 0.38 eV on average (76% of their mean size, or 3.7 decades in a rate at 250 °C), and rev-vdW-DF2 by 0.30 eV (59%). A second check judged r²SCAN+rVV10's mean errors by pass marks that we fixed beforehand. Its measurements are mostly of small molecules, and its desorptions mostly of weakly bound ones, near 200 K. The 55 free-energy barriers to desorption from metals were 22% off, mostly too high, which passes, but is no better than guessing one value for all (rev-vdW-DF2 was 30% off, mostly too low, and misses). Without Au and Ag r²SCAN+rVV10's error is 32%, which would miss. The 31 on bare oxides and graphite were 18% off, which passes (rev-vdW-DF2 was 29% off, and misses). The 20 prefactors of desorption were 1.5 decades off, mostly too high, which only just passes, but is no better than guessing one value for all. The 16 free-energy barriers to a first reaction on metals were 26% off, mostly too low, which misses (rev-vdW-DF2 was 26% off, mostly too low, and misses). The 14 free-energy barriers to a layer's decomposition on metals were 51% off, mostly too high, which misses, and is no better than guessing one value for all (rev-vdW-DF2 was 50% off, and misses). The worst was four times too high, in a perfect layer that left its fragments no free site, and 3 more layers gave no value. The 10 chances that a precursor reacts at a collision were 4.2 decades off, too high in 8, which misses, and is no better than guessing one value for all (rev-vdW-DF2 was 4.0 decades off, too high in 8, and misses). About half of those references are our estimates from the dose that saturates a face, whereas the calculation is for its best site. The 12 chances that H₂ or CH₄ reacts at a collision with a metal were 1.6 decades off, too high in 12, which passes (rev-vdW-DF2 was 1.0 decades off, too high in 10, and passes). The 43 full layers' densities were 27% off, which misses. On metals the outcome was right for 42 of 43 molecules that react on heating, and 18 of 27 that leave whole, which misses. Another 5 of its slowest cases hadn't ended. No rate was checked for a precursor of Mo, Ru or Hf, on a native oxide, or for any precursor on a layer. The Si₃N₄ slab isn't in its lowest form. The values here count from the slab as it was prepared, unless they say otherwise.", "definitions": "Energies are electronic ones, in eV, with no zero-point term. A binding energy, a top and a reaction energy count from the surface and the molecule apart, and are negative where they lie lower. A reaction's top is its highest saddle, or what stands in for one, and its products may lie higher still. Its barrier is that top above the whole molecule's bound state, as it's given. No barrier was searched between that state and the gas or a path's start, so the desorption barrier is taken as the binding's size. A reaction's values are those of the site where its path was followed, and its product may lie lower at another. A table of the fastest reaction's rates takes each method's own fastest at each temperature. A star marks what is bound to the surface, and ·H a molecule or ligand that has taken up a hydrogen.", "rates": {"about": "Rates are by transition-state theory, from each named method's energies on r²SCAN+rVV10's structures, with a value for each temperature. The spread is the range of the methods' logarithms. rev-vdW-DF2 and optB88-vdW are close kin, so their agreement shows little. Gases are ideal, with their translation, rigid rotation, symmetry number and spin. Calculated vibrations are r²SCAN+rVV10's harmonic ones, of the whole molecule and of the surface's light atoms that it engages. A small imaginary one counts as real, and any under 50 cm⁻¹ is raised to that. Estimated vibrations come from a rule of ours, which turns a gas's rigid motions into soft vibrations and is fitted to calculated ones, so their prefactors are only typical ones. On 919 calculated states, most of them outside that fit, it misses the free energy's thermal part by 12% on average (about 13-fold in a rate at 280 °C), and by far more with bulky ligands, so it's shifted to match a like calculated state where there is one. Every site is taken to cover 0.2 nm², to match the calculated one, to ignore its neighbours and to trap each molecule that strikes it while it's empty. Desorption follows from that by detailed balance. “At once” marks a constant over kT/h, about 10¹³ s⁻¹, where this theory fails and no spread is given. A reaction's rate is how fast an unreacted site is converted for good, if that were its only reaction. A product can fall back until its by-product leaves, or until a further step uses it up, which is assumed to take a second. Only the time that a site spends unreacted is counted, so a rate can exceed that step's. An H atom that splits off an arriving molecule on a metal is assumed not to return. The rate includes the wait for a molecule, so it can't exceed the collisions, and methods that all reach that limit may still differ on the barrier. Tunnelling, other conformers and a weakly bound molecule's free gliding are left out, so the spread isn't the whole error. These are single steps on an ideal face, and not rates of growth.", "celsius": [150, 250, 350], "pressures_Pa": {"precursor": 10, "co-reactant": 100}}, "surfaces": {"TiN(100)": {"is": "bare TiN(100)", "work_function_eV": {"r²SCAN+rVV10": 2.78}}, "Si₃N₄": {"is": "amorphous Si₃N₄ with 4.3 NH₂ and 4.3 NH per nm²", "note": "This is one patch of 1.2 nm² of one glass, whose sites differ from each other and from other patches'. Its top has tetrahedra that share an edge, which may be unusually reactive.", "slab's_band_edges_from_the_vacuum_eV": {"r²SCAN+rVV10": {"highest_filled": -4.53, "lowest_empty": -0.76}, "HSE06-D3(BJ)": {"highest_filled": -5.15, "lowest_empty": -0.75}}}}, "precursor_on_the_clean_surfaces": {"TiN(100)": {"cell": "1.78 nm², 160 atoms before the gas, 3×3 k-points and 510 eV", "doubts": ["Some of these results are doubtful; see the notes after them."], "whole_molecule": {"held_by": "1 bond between its Co and the face's N and 2 bonds between its N and the face's Ti", "shortest_distances_Å": {"its Co to the face's N": 1.92, "its N to the face's Ti": 2.19}, "its_most_stretched_bond": "Co–N, by 33%", "bader_charge_of_the_bound_molecule_e": -0.57, "binding_energy_eV": {"r²SCAN+rVV10": -2.99, "rev-vdW-DF2": -2.87, "optB88-vdW": -3.27, "spread": "0.40 eV (13%)"}, "vibrations": "calculated", "desorption": {"log10_prefactor_per_second_at_250_C": 23.5, "log10_rate_constant_per_second": {"r²SCAN+rVV10": [-11.2, -4.5, 0.0], "rev-vdW-DF2": [-9.7, -3.3, 1.0], "optB88-vdW": [-14.5, -7.2, -2.3], "spread": [4.8, 3.9, 3.3]}}}, "fastest_reaction_by_r²SCAN+rVV10_at_250_C": {"equation": "Co(iPr-amd)₂ → C₁₆H₃₃CoN₄* + H*, by C–H scission, with the H going to the face's N", "doubts": ["Some of these results are doubtful; see the notes after them."], "sort": "scission of one of its C–H bonds at the face's N", "lengths_at_its_top_Å": {"C–H, parting": 1.53, "H–N, forming": 1.21}, "barrier_eV": {"r²SCAN+rVV10": 1.36, "rev-vdW-DF2": 1.12, "optB88-vdW": 1.21, "spread": "0.24 eV (18%)"}, "top_eV": {"r²SCAN+rVV10": -1.63, "rev-vdW-DF2": -1.75, "optB88-vdW": -2.06, "spread": "0.43 eV (26%)"}, "reaction_energy_eV": {"r²SCAN+rVV10": -1.68, "rev-vdW-DF2": -1.78, "optB88-vdW": -2.1, "spread": "0.42 eV (25%)"}, "vibrations": "calculated", "log10_prefactor_per_second_at_250_C": 11.4, "notes_on_the_results": {"doubts": ["By r²SCAN+rVV10 at 250 °C its product mostly falls back, so its rate rests on the assumed further step, and would be higher if that is quicker."]}}, "notes_on_the_results": {"doubts": ["The bound molecule has a bond far longer than in the gas (Co–N, by 33%), so it's only loosely called whole."]}}, "Si₃N₄": {"cell": "2.33 nm², 210 atoms before the gas, 1×1 k-points and 510 eV", "whole_molecule": {"held_by": "1 hydrogen bond between its N and the face's H", "shortest_distances_Å": {"its N to the face's H": 2.15}, "bader_charge_of_the_bound_molecule_e": -0.01, "binding_energy_eV": {"r²SCAN+rVV10": -1.25, "rev-vdW-DF2": -1.12, "optB88-vdW": -1.53, "HSE06-D3(BJ)": -1.39, "ωB97M-V": -1.4, "spread": "0.41 eV (33%)"}, "vibrations": "calculated", "desorption": {"log10_prefactor_per_second_at_250_C": 19.3, "log10_rate_constant_per_second": {"r²SCAN+rVV10": [5.7, 8.3, 10.1], "rev-vdW-DF2": [7.3, 9.6, 11.1], "optB88-vdW": [5.6, 7.8], "HSE06-D3(BJ)": [4.0, 7.0, 8.9], "ωB97M-V": [3.9, 6.9, 8.9]}}}, "fastest_reaction_by_r²SCAN+rVV10_at_250_C": {"equation": "N–H* + Co(iPr-amd)₂ → N–Co(iPr-amd)* + HiPr-amd", "sort": "exchange of its iPr-amd with the face's N–H", "lengths_at_its_top_Å": {"N–H, parting": 1.3, "H–N, forming": 1.33, "Co–N, forming": 2.0}, "barrier_eV": {"rev-vdW-DF2": 0.49, "optB88-vdW": 0.48, "HSE06-D3(BJ)": 0.46, "ωB97M-V": 0.53}, "top_eV": {"rev-vdW-DF2": -0.63, "optB88-vdW": -1.05, "HSE06-D3(BJ)": -0.93}, "the_same_with_the_product_settled_to_a_lower_form_which_the_rates_do_not_use_eV": {"rev-vdW-DF2": -0.17, "optB88-vdW": -0.33, "HSE06-D3(BJ)": -0.43, "ωB97M-V": -0.3}, "desorption_barrier_of_the_by_product_eV": {"r²SCAN+rVV10": 1.07, "rev-vdW-DF2": 0.95, "optB88-vdW": 1.25, "HSE06-D3(BJ)": 0.99, "ωB97M-V": 1.14, "spread": "0.30 eV (28%)"}, "vibrations": "calculated", "log10_prefactor_per_second_at_250_C": 10.0}}}, "co_reactant_on_the_clean_surface": {"TiN(100)": {"cell": "1.16 nm², 104 atoms before the gas, 3×3 k-points and 510 eV", "whole_molecule": {"held_by": "no bond or hydrogen bond, going by distances", "shortest_distances_Å": {"its H to the face's Ti": 2.24}, "bader_charge_of_the_bound_molecule_e": -0.02, "binding_energy_eV": {"r²SCAN+rVV10": -0.18, "rev-vdW-DF2": -0.12, "optB88-vdW": -0.13, "spread": "0.06 eV (33%)"}, "vibrations": "calculated", "desorption": {"log10_rate_constant_per_second": {"r²SCAN+rVV10": ["at once", "at once", "at once"], "rev-vdW-DF2": ["at once", "at once", "at once"], "optB88-vdW": ["at once", "at once", "at once"]}}}, "fastest_reaction_by_r²SCAN+rVV10_at_250_C": {"equation": "H₂ → H* + H*, on the face's metal atoms", "doubts": ["Some of these results are doubtful; see the notes after them."], "sort": "scission of its H–H bond on the face's metal atoms", "lengths_at_its_top_Å": {"H–H, parting": 1.4}, "bader_charge_of_the_gas's_atoms_at_its_end_e": -1.01, "barrier_eV": {"r²SCAN+rVV10": 1.18, "rev-vdW-DF2": 1.27, "optB88-vdW": 1.26, "spread": "0.09 eV (8%)"}, "top_eV": {"r²SCAN+rVV10": 1.01, "rev-vdW-DF2": 1.16, "optB88-vdW": 1.13, "spread": "0.15 eV (15%)"}, "reaction_energy_eV": {"r²SCAN+rVV10": 0.34, "rev-vdW-DF2": 0.64, "optB88-vdW": 0.52, "spread": "0.30 eV (88%)"}, "vibrations": "calculated", "log10_prefactor_per_second_at_250_C": 12.2, "notes_on_the_results": {"doubts": ["By r²SCAN+rVV10 at 250 °C its H could return within a second, so its rate holds only if that H is carried off."]}}, "log10_rate_of_the_fastest_reaction_per_site_per_second": {"r²SCAN+rVV10": [-7.3, -5.1, -3.6], "rev-vdW-DF2": [-9.1, -6.6, -4.8], "optB88-vdW": [-8.8, -6.3, -4.6], "spread": [1.8, 1.2]}, "other_reactions": [{"equation": "H₂ → H* + H*, with one H going to the face's N", "r²SCAN+rVV10": {"top_eV": 0.68, "reaction_energy_eV": 0.59}, "notes_on_the_results": {"doubts": ["At 250 °C its product mostly falls back."]}}]}}, "comparison": {"about": "These are calculated steps on ideal slabs, and no forecast of whether or where a film grows, even where the methods agree. A rule that we built on such steps called 22 of 50 published cases of selective deposition rightly (44%), where always saying “no selectivity” gets 25. What follows comes from the same states as the rates above. The precursor's uptake is how often an empty site gains it for at least a second. Where the bound molecule stays that long, every collision is assumed to count, less any that a calculated saddle before that state turns back. Otherwise it's the collisions times the chance of its likeliest reaction that leaves its central atom there. It has a range where a product can fall back or carry that atom off, or where the whole molecule, if it ignored its neighbours, would fill most sites but leaves within a second, as the further step that uses that state up takes a second or no time. Where r²SCAN+rVV10 has a by-product leave within that second, its calculated exit is the further step, and gives no range.", "log10_of_the_precursor's_uptake_on_TiN(100)_over_that_on_Si₃N₄": {"rev-vdW-DF2": [3.4, "-6.7 to 4.3"], "optB88-vdW": [0.8, 1.1]}, "at_250_C": "By r²SCAN+rVV10, on TiN(100) the precursor binds by 3.0 eV and stays, and is assumed to be taken up at every collision, which is an upper limit, as any barrier on its way in is left out. On TiN(100) its bound state already has a bond far longer than in the gas, and so is partly reacted. On Si₃N₄ the precursor is taken up by reacting (N–H* + Co(iPr-amd)₂ → N–Co(iPr-amd)* + HiPr-amd), at about 10^3 s⁻¹. On Si₃N₄ part of that reaction's way has no calculated top, so the rate may be too high. Its calculated uptake is at least tenfold faster on TiN(100) by all 3 methods. It's over 1 s⁻¹ on both by all 3 methods."}, "run_times": {"about": "Measured hours of all the calculations that this pair draws on, most of which other records share. A card is a GPU.", "programs": ["dft", "dft", "PET-MAD-S 1.6.0", "dft-python", "simple-dftd3 1.7"], "r²SCAN+rVV10": {"core_hours": 6798.36}, "rev-vdW-DF2": {"core_hours": 61.22}, "optB88-vdW": {"core_hours": 72.17}, "HSE06-D3(BJ)": {"core_hours": 82.33}, "ωB97M-V": {"core_hours": 281.87, "card_hours": 0.01}, "searches, and other runs": {"core_hours": 399.71, "card_hours": 0.07}}}